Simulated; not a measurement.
{"formula": "SrYSi4N7", "space_group": "P6_3mc", "property": "Bader charges", "method": {"name": "r²SCAN, with Bader's analysis of the density", "program": "our DFT code", "known_error": "In our tests on over 100 crystals, our DFT code's and VASP's mean charges of an element differed by 0.01 e in the median, and by about 0.3 e at most, in perchlorates, where our DFT code's match a calculation with all the electrons."}, "notes": ["Sites are numbered by element in the order of the structure's list, and are given only where an element's atoms differ by 0.05 e or more.", "A Bader charge is not an oxidation state: in a salt it's usually smaller, and in an alloy it also counts how the atoms share the space.", "Our own script averages the atoms' charges, and gives any maximum of the density on a bond between two like atoms of a non-metal or metalloid to those atoms.", "The remaining notes are on the crystal's structure and ground state.", "The gap in r²SCAN is typically 20 to 30% too narrow, by our tests."], "structure": {"cell": {"a": 6.017, "c": 9.811}, "sites": [["Sr", "2b", "1/3", "2/3", 0], ["Y", "2b", "1/3", "2/3", 0.3697], ["Si", "2a", 0, 0, 0.4464], ["Si", "6c", 0.1738, 0.8262, 0.6792], ["N", "2a", 0, 0, 0.2557], ["N", "6c", 0.1527, 0.8473, 0.5066], ["N", "6c", 0.4882, 0.5118, 0.7311]], "relaxed_in": "r²SCAN", "starting_structure": "a calculated one from the Materials Project"}, "values": {"mean_charges_e": {"Sr": 1.57, "Y": 2.16, "Si": 3.14, "N": -2.33}, "charges_of_unlike_sites_e": {"N1": -2.38, "N2": -2.32, "N3": -2.32}, "mean_basin_volumes_Å3": {"Sr": 17.3, "Y": 11.9, "Si": 3.4, "N": 15.9}}, "ground_state": {"method": "r²SCAN", "program": "our DFT code", "energy_above_hull_meV_per_atom": 0, "magnetic_order": "none"}, "run_times": {"this_property": ["Our DFT code, r²SCAN single point with Bader charges (26 atoms, 144 k-points): 26 s on 4 vCPUs (AMD EPYC)."]}}